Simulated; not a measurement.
{"formula": "Ca2Ru5Ga9", "space_group": "I4/mmm", "property": "Mössbauer parameters", "of": {"nucleus": "99Ru"}, "method": {"name": "r²SCAN", "program": "dft", "known_error": "In our tests its isomer shifts missed 11 measured ones by 0.06 mm/s on average, of a range of 1.9."}, "notes": ["The parameters are for atoms at rest. Velocities are for the γ ray of 89.4 keV. The coupling is eQVzz, for the excited level's tabulated quadrupole moment Q of +231 mb (Stone, IAEA, INDC(NDS)-0833, 2021). A site's number counts its element's sites in the structure's order.", "The isomer shift is against Ru metal, from the density at the nucleus by a straight line that is fitted to the measured shifts of 11 sites. Four of those are complex ions, which we calculated in salts of our own choice. We haven't compared this nucleus's calculated couplings with measured ones."], "values": {"sites": {"Ru1": {"isomer_shift_mm_per_s": -0.4, "quadrupole_coupling_mm_per_s": -0.09, "Vzz_1e21_V_per_m2": -1.1, "asymmetry": 0, "Vzz_axis": "along c"}, "Ru2": {"isomer_shift_mm_per_s": -0.55, "quadrupole_coupling_mm_per_s": -0.1, "Vzz_1e21_V_per_m2": -1.25, "asymmetry": 0, "Vzz_axis": "along c"}, "Ru3": {"isomer_shift_mm_per_s": -0.64, "quadrupole_coupling_mm_per_s": -0.25, "Vzz_1e21_V_per_m2": -3.17, "asymmetry": 0, "Vzz_axis": "along c (towards a neighbouring Ga)"}}, "mean_isomer_shift_mm_per_s": -0.56}, "structure": {"cell": {"a": 6.164, "c": 13.273}, "sites": [["Ca", "4c", 0, 0.5, 0], ["Ru", "2a", 0, 0, 0], ["Ru", "4d", 0, 0.5, 0.25], ["Ru", "4e", 0, 0, 0.3185], ["Ga", "2b", 0, 0, 0.5], ["Ga", "16m", 0.2093, 0.2093, 0.1488]], "relaxed_in": "r²SCAN", "starting_structure": "a calculated one, made by putting other elements into a structure from the Materials Project or the Crystallography Open Database and relaxing it with the learned potential PET-OMat"}, "ground_state": {"method": "r²SCAN", "program": "dft", "energy_above_hull_meV_per_atom": 0, "magnetic_order": "none"}, "notes_on_the_results": {"notes": ["By Löwdin's projections, Ru1's d orbitals hold 7.51 electrons, and dxy + dx²−y² − (dxz + dyz)/2 − dz² is +0.10, with z along the axis of Vzz; Ru2's d orbitals hold 7.56 electrons, and dxy + dx²−y² − (dxz + dyz)/2 − dz² is −0.17, with z along the axis of Vzz; Ru3's d orbitals hold 7.49 electrons, and dxy + dx²−y² − (dxz + dyz)/2 − dz² is −0.19, with z along the axis of Vzz. These counts move charge from anions to cations, so they compare only between sites with like neighbours, and to about 0.03 electron. A positive imbalance makes Vzz more positive, but uneven p orbitals, which aren't counted, often outweigh it."]}, "run_times": {"this_property": ["r²SCAN single point with electric field gradients (16 atoms, 864 k-points): 21 s on 16 vCPUs (Intel Xeon).", "r²SCAN single point with electric field gradients (16 atoms, 392 k-points): 42 s on 4 vCPUs (Intel Xeon).", "r²SCAN single point (16 atoms, 392 k-points): 76 s on 4 vCPUs (Intel Xeon).", "Together these used 13 vCPU-minutes."]}}